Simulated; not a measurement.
{"formula": "InAl3As4", "space_group": "P-43m", "property": "a dopant's or impurity's charge states, levels and formation energy", "of": {"defect": "Ni on In's site"}, "series": ["Guests on In's site in InAl3As4 (P-43m)", "Ni on In's site in different crystals"], "results": {"r²SCAN": {"method": {"name": "r²SCAN supercell at one k-point, searched from several starting structures in PBEsol, corrected for its size, and set against HSE06's band edges, with the energies of the states that are stable or nearly so from a larger supercell of 96 atoms", "program": "VASP 6.6.1 for the supercells and the alignment of the band edges, and our DFT code for the host's permittivities, gap in HSE06 and competing phases, with our own scripts for the search, the relaxations and the size correction", "known_error": "As it's run here, against 45 measured levels of 3d metals on a site (19 in Si or Ge), this method was 0.21 eV off on average, or 17% of the gap (101% at worst), and mostly too high, where guessing mid-gap is 24% off. Any that it didn't find in the gap (8) count as at its edge. That missed our pass mark, since it often mistook the change from one guest to another. As it's run here, 30 levels of 3d metals were 0.19 eV from measured ones on average, or 22% of their mean depth, and mostly too high. Any that it didn't find in the gap (1) count as at its edge. The tests of the method as it's run here weren't blind: the calculation, and our rules for which values count, were refined after results on those cases had been seen, though nothing was fitted to them. With earlier builds and no larger supercell, a blind test passed our mark on 28 levels of Ti to Cu, nearly all in tetrahedral semiconductors, whose depths were 0.18 eV from measured ones on average (21% of the mean depth), though both in gaps of over 3.5 eV were 0.8 eV too high. Formation energies were checked only for 8 interstitial 3d metals in Si, and were 0.43 eV (16%) from measured ones on average, and mostly too low.", "formation_energies": "They are VASP's, all lowered by 0.03 eV, which is our DFT code's difference from it on single points at a charge of −1, each with its own elements. That is because VASP's PAW files here are lighter."}, "values": {"host_band_gap_in_HSE06_eV": 2.15, "stable_charges": [0, -1, -2], "transition_levels": [{"charges": "0/-1", "above_valence_band_eV": 0.83, "below_conduction_band_eV": 1.32}, {"charges": "-1/-2", "above_valence_band_eV": 1.75, "below_conduction_band_eV": 0.4}], "formation_energy_with_fermi_level_at_valence_band_top_eV": {"+1": 1.73, "0": 1.64, "-1": 2.47, "-2": 4.21, "-3": 6.83}, "formation_energy_with_fermi_level_in_mid_gap_eV": 1.39, "growth_for_these_energies": {"favours_the_defect": "most", "chemical_potentials_from_elements_at_0_K_eV": {"Ni": -0.36, "In": -0.55}, "in_equilibrium_with": ["the phases into which the crystal would decompose, in its place", "solid NiAs₂ from the Materials Project", "solid Ni₁₁As₈ from the Materials Project", "solid InAs from the Materials Project"]}, "unpaired_electrons": {"0": 3, "-1": 2, "-2": 1}, "capture_of_a_carrier": {"charge_before": 0, "captures": "electron", "zero_phonon_line_eV": 1.32, "relaxation_energy_eV": 0.18, "mean_phonon_energy_meV": 30, "huang_rhys_factor": 5.9, "classical_barrier_to_nonradiative_capture_eV": 1.82, "emission_peak_if_radiative_eV": 1.14, "emission_width_at_300_K_eV": 0.24}}, "bader_charges": {"method": "Bader's partition of r²SCAN's density in our DFT code, on VASP's structures and spins, in units of e. They are usually much smaller than formal charges.", "by_the_cell's_charge": {"0": {"guest": 0.41, "atom_that_it_replaces": 0.83, "nearest_neighbours": [{"element": "As", "count": 4, "mean_charge": -1.65, "in_the_perfect_crystal": -1.78}]}, "−1": {"guest": 0.42, "atom_that_it_replaces": 0.83, "nearest_neighbours": [{"element": "As", "count": 4, "mean_charge": -1.78, "in_the_perfect_crystal": -1.78}]}, "−2": {"guest": 0.23, "atom_that_it_replaces": 0.83, "nearest_neighbours": [{"element": "As", "count": 4, "mean_charge": -1.85, "in_the_perfect_crystal": -1.78}]}}}, "second_code": {"method": "Our DFT code repeated the stable states in r²SCAN as single points on VASP's structures and spins, with its own PAW files and its own energies of the elements. It then searched each for a lower electronic state, with the spin free and the atoms held. The structures, the band edges, any change in a larger supercell and any hydrogen-like estimate are taken from the first calculation, so those aren't checked.", "levels_above_valence_band": {"(0/−1)": {"VASP_eV": 0.83, "dft_eV": 0.81, "difference_as_percent_of_the_gap": -0.7}, "(−1/−2)": {"VASP_eV": 1.75, "dft_eV": 1.77, "difference_as_percent_of_the_gap": 0.9}}, "formation_energy_from_the_elements_in_mid_gap": {"VASP_eV": 1.61, "dft_eV": 1.58, "difference_as_percent": -2.0}, "search_by_charge": {"0": "It found no state more than 0.05 eV lower.", "−1": "It found no state more than 0.05 eV lower.", "−2": "It found no state more than 0.05 eV lower."}}}, "HSE06": {"method": {"name": "HSE06 supercell at one k-point, with the atoms relaxed from where r²SCAN left them after a search in PBEsol, and corrected for its size, with r²SCAN's changes of energy in a larger supercell of 96 atoms", "program": "Our DFT code, after the semilocal runs in VASP 6.6.1, with our own scripts for the search, the relaxations and the size correction", "known_error": "As it's run here, against 45 measured levels of 3d metals on a site (19 in Si or Ge), this method was 0.18 eV off on average, or 16% of the gap (101% at worst), where guessing mid-gap is 24% off. Any that it didn't find in the gap (7) count as at its edge. That missed our pass mark, since it often mistook the change from one guest to another. As it's run here, 30 levels of 3d metals were 0.18 eV from measured ones on average, or 21% of their mean depth. Any that it didn't find in the gap (5) count as at its edge. The tests of the method as it's run here weren't blind: the calculation, and our rules for which values count, were refined after results on those cases had been seen, though nothing was fitted to them."}, "values": {"host_band_gap_eV": 2.15, "stable_charges": [0, -1, -2], "transition_levels": [{"charges": "0/-1", "above_valence_band_eV": 0.41, "below_conduction_band_eV": 1.74}, {"charges": "-1/-2", "above_valence_band_eV": 1.71, "below_conduction_band_eV": 0.45}], "capture_of_a_carrier": {"charge_before": -2, "captures": "hole", "zero_phonon_line_eV": 1.71, "relaxation_energy_eV": 0.15, "mean_phonon_energy_meV": 29, "huang_rhys_factor": 5.1, "classical_barrier_to_nonradiative_capture_eV": 4.06, "emission_peak_if_radiative_eV": 1.56}}}, "DD-RSH-CAM": {"method": {"name": "DD-RSH-CAM supercell at one k-point, with the atoms relaxed from where r²SCAN left them after a search in PBEsol, and also from where the other hybrid did, and corrected for its size, with r²SCAN's changes of energy in a larger supercell of 96 atoms", "program": "Our DFT code, after the semilocal runs in VASP 6.6.1, with our own scripts for the search, the relaxations and the size correction", "known_error": "As it's run here, against 42 measured levels of 3d metals on a site (19 in Si or Ge), this method was 0.23 eV off on average, or 19% of the gap (89% at worst), where guessing mid-gap is 24% off. Any that it didn't find in the gap (7) count as at its edge. That missed our pass mark, since it often mistook the change from one guest to another. It gave no value for 3 more. As it's run here, 27 levels of 3d metals were 0.44 eV from measured ones on average, or 51% of their mean depth. We count that as a miss. Any that it didn't find in the gap (7) count as at its edge. It gave no value for 3 more, which may be the harder ones. The tests of the method as it's run here weren't blind: the calculation, and our rules for which values count, were refined after results on those cases had been seen, though nothing was fitted to them."}, "values": {"host_band_gap_eV": 2.26, "stable_charges": [0, -1], "transition_levels": [{"charges": "0/-1", "below_conduction_band_eV": 2.03, "doubt": "Its hole may be widely spread, which in so small a cell makes it too deep"}]}}}, "formation_energy_from_the_elements_in_mid_gap": {"about": "The guest comes from its element at 0 K, and any atom that it replaces returns to its own, so no compound limits their chemical potentials. The Fermi level is in the middle of HSE06's gap, and each method has its own lowest charge there. The elements have r²SCAN's structures and magnetic orders in each method, but for weak moments and moves worth under 0.05 eV, and any change that r²SCAN found in a larger supercell is added in each. Unless it's noted otherwise, the r²SCAN and rev-vdW-DF2 values are VASP's, shifted by our DFT code's difference from it on single points in r²SCAN. The HSE06 value comes from the same code and supercells as its levels, with no dispersion forces. The rev-vdW-DF2 value comes from single points in VASP on r²SCAN's structures and spins, at each charge within 0.5 eV of the lowest in r²SCAN. HSE06's and rev-vdW-DF2's formation energies haven't been checked against measurements. HSE06's value rests on elemental Ni, and a hybrid is poorly suited to a magnetic metal.", "r²SCAN": {"program": "VASP, shifted towards our DFT code", "charge": -1, "energy_eV": 1.58}, "HSE06": {"program": "our DFT code", "charge": -1, "energy_eV": 0.93, "by_charge_with_fermi_level_at_valence_band_top_eV": {"0": 1.6, "−1": 2.01, "−2": 3.71}}, "rev-vdW-DF2": {"program": "VASP, shifted towards our DFT code", "charge": -1, "energy_eV": 1.45}, "agreement": {"on_the_sign": "they agree", "spread_eV": 0.65, "spread_as_percent_of_the_mean_size": 49}}, "explaining_quantities": {"about": "These are for the first supercell, and the charges that came out stable, except those whose energy is only an estimate. Each functional relaxes from the last one's structure, and stops once it's predicted to gain under 8 meV more (16 in r²SCAN, after its first step), so distances may be a few hundredths of an Å off its own minimum, or still the last one's. One k-point can split bonds that should be equal, by as much as 6% for a soft centre in a narrow gap, and so a splitting of that size doesn't show a real distortion. A guest's move off its site may be false too. Orbitals are Kohn–Sham ones at the supercell's one k-point, which misses the band edges, and count from that functional's own valence-band top with no correction for the cell's charge, so they aren't transition levels. The nearest atoms needn't all be bonded.", "host_band_edges_on_r²SCAN's_structure_with_the_mean_potentials_aligned": {"r²SCAN": {"valence_band_top_eV": 0.0, "conduction_band_bottom_eV": 1.87}, "HSE06": {"valence_band_top_eV": -0.21, "conduction_band_bottom_eV": 1.94}}, "host_static_permittivity_in_r²SCAN_principal_values": [11.2, 11.2, 11.2], "r²SCAN": {"moments_and_shares": "within VASP's atomic spheres", "nearest_atoms_of_the_replaced_atom_Å": {"As": [2.61, 2.61, 2.61, 2.61]}, "by_charge": {"0": {"nearest_atoms_Å": {"As": [2.38, 2.38, 2.38, 2.38]}, "guest_off_its_site_Å": 0.01, "largest_move_of_a_host_atom_Å": 0.23, "the_cell's_moment_μB": 3, "moment_on_the_guest_μB": 1.35, "highest_filled_orbital": {"eV": -0.23, "percent_on_the_guest": 19}, "lowest_empty_orbital": {"eV": 0.54, "percent_on_the_guest": 64}}, "-1": {"nearest_atoms_Å": {"As": [2.37, 2.37, 2.41, 2.41]}, "guest_off_its_site_Å": 0.13, "largest_move_of_a_host_atom_Å": 0.28, "the_cell's_moment_μB": 2, "moment_on_the_guest_μB": 1.26, "highest_filled_orbital": {"eV": 0.27, "percent_on_the_guest": 55}, "lowest_empty_orbital": {"eV": 1.21, "percent_on_the_guest": 77}}, "-2": {"nearest_atoms_Å": {"As": [2.35, 2.35, 2.36, 2.36]}, "guest_off_its_site_Å": 0.01, "largest_move_of_a_host_atom_Å": 0.26, "the_cell's_moment_μB": 1, "moment_on_the_guest_μB": 0.8, "highest_filled_orbital": {"eV": 1.18, "percent_on_the_guest": 77}, "lowest_empty_orbital": {"eV": 1.9, "percent_on_the_guest": 82}}}}, "HSE06": {"moments_and_shares": "Hirshfeld's and Voronoi's, in our DFT code", "nearest_atoms_of_the_replaced_atom_Å": {"As": [2.6, 2.6, 2.6, 2.6]}, "by_charge": {"0": {"nearest_atoms_Å": {"As": [2.4, 2.4, 2.4, 2.4]}, "guest_off_its_site_Å": 0.02, "the_cell's_moment_μB": 3, "moment_on_the_guest_μB": 1.57, "highest_filled_orbital": {"eV": -0.38, "percent_on_the_guest": 5}, "lowest_empty_orbital": {"eV": 1.0, "percent_on_the_guest": 44}}, "-1": {"nearest_atoms_Å": {"As": [2.4, 2.4, 2.44, 2.44]}, "guest_off_its_site_Å": 0.13, "largest_move_of_a_host_atom_Å": 0.24, "the_cell's_moment_μB": 2, "moment_on_the_guest_μB": 1.53, "highest_filled_orbital": {"eV": -0.17, "percent_on_the_guest": 16}, "lowest_empty_orbital": {"eV": 2.06, "percent_on_the_guest": 62}}, "-2": {"nearest_atoms_Å": {"As": [2.4, 2.41, 2.41, 2.41]}, "guest_off_its_site_Å": 0.01, "largest_move_of_a_host_atom_Å": 0.2, "the_cell's_moment_μB": 1, "moment_on_the_guest_μB": 0.93, "highest_filled_orbital": {"eV": 0.72, "percent_on_the_guest": 47}, "lowest_empty_orbital": {"eV": 2.66, "percent_on_the_guest": 1}}}}, "DD-RSH-CAM": {"moments_and_shares": "Hirshfeld's and Voronoi's, in our DFT code", "nearest_atoms_of_the_replaced_atom_Å": {"As": [2.61, 2.61, 2.61, 2.61]}, "by_charge": {"0": {"nearest_atoms_Å": {"As": [2.48, 2.48, 2.48, 2.59]}, "guest_off_its_site_Å": 0.04, "largest_move_of_a_host_atom_Å": 0.14, "the_cell's_moment_μB": 3, "moment_on_the_guest_μB": 1.96, "highest_filled_orbital": {"eV": -0.4, "percent_on_the_guest": 4}, "lowest_empty_orbital": {"eV": 0.32, "percent_on_the_guest": 10}}, "-1": {"nearest_atoms_Å": {"As": [2.46, 2.46, 2.49, 2.49]}, "guest_off_its_site_Å": 0.11, "largest_move_of_a_host_atom_Å": 0.18, "the_cell's_moment_μB": 2, "moment_on_the_guest_μB": 1.87, "highest_filled_orbital": {"eV": -0.28, "percent_on_the_guest": 6}, "lowest_empty_orbital": {"eV": 2.69, "percent_on_the_guest": 3}}}}}, "structure": {"host": {"relaxed_in": "r²SCAN", "relaxed_by": "our DFT code", "cell": {"a": 5.781}, "sites": [["In", "1a", 0, 0, 0], ["Al", "3c", 0, 0.5, 0.5], ["As", "4e", 0.2605, 0.2605, 0.2605]], "starting_structure": "an ordered model of a disordered alloy, made by putting other elements into a structure from the Materials Project or the Crystallography Open Database and relaxing it with the learned potential PET-OMat"}, "defect_in_r²SCAN": {"supercell_vectors_Å": [[-5.781, -5.781, 5.781], [-5.781, 5.781, 5.781], [-5.781, 0.0, -11.561]], "the_16_nearest_atoms_from_the_guest_by_charge_Å": {"0": [["As", 1.38, 1.37, 1.37], ["As", -1.37, 1.37, -1.37], ["As", 1.38, -1.37, -1.38], ["As", -1.38, -1.37, 1.38], ["Al", -0.01, 2.84, 2.85], ["Al", 0.01, -2.85, 2.84], ["Al", -0.01, -2.85, -2.85], ["Al", -2.85, 2.85, 0.02], ["Al", -2.85, -2.85, -0.01], ["Al", 0.02, 2.84, -2.86], ["Al", 2.85, -2.85, 0.01], ["Al", 2.86, -0.01, 2.85], ["Al", -2.85, -0.01, -2.85], ["Al", 2.86, 2.85, -0.02], ["Al", -2.85, 0.01, 2.86], ["Al", 2.85, 0.01, -2.87]], "-1": [["As", 1.44, -1.22, -1.43], ["As", -1.44, -1.21, 1.44], ["As", -1.36, 1.48, -1.33], ["As", 1.34, 1.48, 1.35], ["Al", 0.02, -2.7, -2.84], ["Al", -0.03, -2.69, 2.85], ["Al", 2.85, -2.7, -0.02], ["Al", -2.86, -2.69, 0.04], ["Al", -2.84, 0.15, -2.82], ["Al", 2.83, 0.15, 2.84], ["Al", -0.02, 2.95, -2.82], ["Al", 2.88, 0.12, -2.89], ["Al", 2.82, 2.95, 0.01], ["Al", 0.0, 2.95, 2.83], ["Al", -2.84, 2.96, 0.0], ["Al", -2.89, 0.12, 2.9]], "-2": [["As", 1.37, -1.33, -1.38], ["As", -1.38, -1.32, 1.38], ["As", 1.37, 1.33, 1.39], ["As", -1.38, 1.33, -1.38], ["Al", 2.81, 2.8, 0.03], ["Al", -0.03, 2.8, -2.82], ["Al", -2.83, 2.8, -0.03], ["Al", 2.82, -2.81, -0.05], ["Al", 0.02, 2.81, 2.83], ["Al", -2.84, -2.81, 0.05], ["Al", -0.06, -2.81, 2.84], ["Al", 0.04, -2.81, -2.84], ["Al", 2.84, 0.05, 2.86], ["Al", 2.85, -0.05, -2.86], ["Al", -2.85, 0.05, -2.85], ["Al", -2.86, -0.05, 2.86]]}}}, "notes": {"on all the methods": ["Charges from +3 to −3 were calculated, in a supercell of 48 atoms whose images lie 10.0 Å apart. There, at one mean-value k-point, away from Γ, VASP relaxed 56 defect structures with PBEsol, and then, with r²SCAN, the best at each charge that the defect held. A relaxation stops, often at its first step in the second functional, once it is predicted to gain under 4 meV more in the first or 8 meV in the second (16 after its first step), and that gain is counted. One that runs out of steps may have up to 50 meV left. The size correction (after Kumagai and Oba) uses a static permittivity of 11.2. Of the structures in PBEsol, 24 began from random distortions, at charges of +2, +1, 0, −1, −2 and −3. Where PBEsol left other forms near the best there, the lowest few were relaxed in r²SCAN too. That stage found no clearly lower state that is counted.", "Only the nearest neighbours are listed, so longer bonds may be left out.", "Every value leaves out spin–orbit coupling, which in r²SCAN narrows the host's gap by 0.10 eV (5%).", "The host was relaxed with its symmetry kept. On a coarser k-mesh that both codes took, VASP's gap with the supercell's PAW files differs from our DFT code's in HSE06 by +0.001 eV (+0.0%), and in DD-RSH-CAM by +0.015 eV (+0.7%).", "DD-RSH-CAM's share of exact exchange comes from the electronic permittivity in r²SCAN, and wasn't made self-consistent. Fitted to the screening in the random-phase approximation on r²SCAN's bands, its inverse range is 1.19 Å⁻¹.", "The search can still miss a lower structure. In 91 settled defects of a random sample, twelve further random starting structures at each charge that they held lowered the least energy at some Fermi level by over 0.1 eV in 11, in r²SCAN's first supercell. The median of those falls was 0.4 eV (17% of the gap), and the largest 1.9 eV. Counting unstable charges too, 27 of 424 states fell by over 0.1 eV. This record's values include no such further random structures.", "To scale any error here, 0.1 eV is 4.6% of this crystal's gap in HSE06. The tests and other runs of ours that the methods' notes cite mostly used earlier builds of the programs."], "on r²SCAN": ["Aligned by the mean electrostatic potential, HSE06's valence-band top lies 0.21 eV below r²SCAN's, and its conduction-band bottom 0.07 eV above r²SCAN's, whose gap is 1.87 eV with the supercell's settings. Unless it is said below, a deep level stays put while those edges move, so its depth changes by that edge's shift.", "With r²SCAN, VASP also relaxed the states that are stable or nearly so in a larger supercell, of 96 atoms whose images lie 14.2 Å apart, and corrected them likewise. That changed their energies by −0.09 eV at 0, +0.02 eV at −1 and −0.09 eV at −2. One more state was run in that cell, but at a charge of +1, a carrier that was held in the first cell didn't stay localised there by our test, which can be too strict, so its energy is less sure. The results include those changes, while the structures and the relaxation that follows a capture are the first cell's. Any other charge takes the change of the nearest one that was repeated. Counting from the valence-band top, the first cell alone gave (0/−1) at 0.72 eV; (−1/−2) at 1.85 eV. A still larger cell might move (0/−1) and (−1/−2) by up to as much again, either way.", "No positive state was found to be stable in the gap (though the crossing (+1/0) lies only 0.09 eV inside the valence band).", "At a charge of −1, with two unpaired electrons and 80% of the atoms' spin on one Ni, it has 4 As at 2.37 to 2.41 Å, where In had 4 As at 2.61 Å. At a charge of −2, with one unpaired electron and 89% of the atoms' spin on one Ni, it has 4 As at 2.36 Å, where In had 4 As at 2.61 Å. At a charge of 0, with three unpaired electrons and 64% of the atoms' spin on one Ni, it has 4 As at 2.38 Å, where In had 4 As at 2.61 Å.", "These energies put the crystal 11 meV per atom above its competing phases of other formulas, which is within the functional's error, so it is taken as level with them, which narrows the chemical potentials' range or fixes them.", "At a charge of 0 the defect can capture an electron from the conduction-band bottom, which frees 1.32 eV. The atoms then move, by 1.9 amu^½ Å in mass-weighted distance, and give 0.18 eV to phonons, so the emission peaks at 1.14 eV. Of that relaxation, 0.04 eV is the correction for the cell's size, mostly for the ions' polarisation beyond it. The motion and its forces are only those within the cell. By the forces that set off that motion, the phonons' mean energy is 30 meV, and so the Huang–Rhys factor is 5.9. That makes the band 0.17 eV wide at half its height in the cold, and 0.24 eV at 300 K. The two states' parabolas cross 1.8 eV up, which is the classical barrier to capture without light. Any error in HSE06's gap passes into these energies. Stiff modes rule the phonons' mean energy, so the Huang–Rhys factor is a lower bound. This isn't the light of a transition within Ni's own d or f shells, which wasn't calculated. In our tests of an earlier version of this method in GaN, emission peaks were 0.15 to 0.9 eV too low, or 4 to 26% of its gap.", "Where Ni has a partly filled d or f shell, its levels are less sure, since r²SCAN misplaces such a shell.", "With the Fermi level at the valence-band top, the formation energy is 2.70 eV at a charge of +3. By these runs that charge is never stable, and in a larger cell the defect may not keep it.", "With the Fermi level less than 0.04 eV below the conduction-band bottom its energy is below zero, so it would form until it had pushed the Fermi level back.", "The size correction reaches 1.8 eV in the first supercell, so the energy at a charge of −3 is less sure.", "The chemical potentials rest on energies at 0 K in r²SCAN, by our DFT code, of the elements, the host and any competing phases, each relaxed within its symmetry and searched for lower magnetic states in small cells. Those phases were picked from lists of known and predicted crystals by earlier calculations and learned potentials' estimates, so one may have been missed. Unmeasured cells that seem to be only the host with a little of the guest weren't counted."], "on HSE06": ["Our DFT code then relaxed the perfect cell and eight of the defect's structures in HSE06, on the same lattice. The perfect cell's atoms moved by up to 0.01 Å, which gained 0.00 eV, and the defect's structures were given the same moves beforehand. The valence-band top and the gap of 2.15 eV are HSE06's by our DFT code for the crystal's own cell, whose atoms were relaxed likewise, but on a k-mesh and with its symmetry kept. That hardly changed the gap.", "At each structure's end our DFT code searched for a lower electronic state, with the net spin free. The atoms were held in that search, so it can miss a state that is lower only once they have moved. For the states that count it found none more than 0.03 eV lower.", "With r²SCAN, VASP also relaxed the states that are stable or nearly so in a larger supercell, of 96 atoms whose images lie 14.2 Å apart, and corrected them likewise. That changed their energies by −0.09 eV at 0, +0.02 eV at −1 and −0.09 eV at −2. One more state was run in that cell, but at a charge of +1, a carrier that was held in the first cell didn't stay localised there by our test, which can be too strict, so its energy is less sure. HSE06 wasn't run in that cell, and its energies at those charges are given the same changes. A still larger cell might move a level by up to as much again, either way. Any other charge takes the change of the nearest one that was repeated.", "As the Fermi level rises through the gap, the defect's charge goes from 0 to −1, then −2. (0/−1) lies 0.41 eV above the valence-band top and 1.74 eV below the conduction-band bottom. (−1/−2) lies 1.71 eV above the valence-band top and 0.45 eV below the conduction-band bottom. No positive state was found to be stable in the gap (though the crossing (+1/0) lies only 0.34 eV inside the valence band).", "Counting from the valence-band top, the study from r²SCAN's energies, in the same gap, has (0/−1) at 0.83 eV; (−1/−2) at 1.75 eV.", "At a charge of −1, with two unpaired electrons and 76% of the atoms' spin on one Ni, it has 4 As at 2.40 to 2.44 Å, where In had 4 As at 2.60 Å. At a charge of 0, with three unpaired electrons and 52% of the atoms' spin on one Ni, it has 4 As at 2.40 Å, where In had 4 As at 2.60 Å. At a charge of −2, with one unpaired electron and 91% of the atoms' spin on one Ni, it has 4 As at 2.41 Å, where In had 4 As at 2.60 Å.", "The defect's own relaxation in HSE06 gained 0.01 eV at +3, 0.03 eV at +2, 0.03 eV at +1, 0.02 eV at 0, 0.05 eV at −1, 0.06 eV at −2 and 0.01 eV at −3.", "At a charge of −2 the defect can capture a hole from the valence-band top, which frees 1.71 eV. The atoms then move, by 2.0 amu^½ Å in mass-weighted distance, and give 0.15 eV to phonons, so the emission peaks at 1.56 eV. Of that relaxation, 0.04 eV is the correction for the cell's size, mostly for the ions' polarisation beyond it. The motion and its forces are only those within the cell. By the forces that set off that motion, the phonons' mean energy is 29 meV, and so the Huang–Rhys factor is 5.1. That makes the band 0.16 eV wide at half its height in the cold, and 0.22 eV at 300 K. The two states' parabolas cross 4.1 eV up, which is the classical barrier to capture without light. Any error in HSE06's gap passes into these energies. Stiff modes rule the phonons' mean energy, so the Huang–Rhys factor is a lower bound. This isn't the light of a transition within Ni's own d or f shells, which wasn't calculated. This hybrid's light, as it's calculated here, wasn't checked against measurement.", "Where Ni has a partly filled d or f shell, its levels are less sure, since its starting structures and spins come from semilocal functionals, and a hybrid too can misplace such a shell."], "on DD-RSH-CAM": ["Our DFT code then relaxed the perfect cell and ten of the defect's structures in DD-RSH-CAM, on the same lattice. The perfect cell's atoms hardly moved. The valence-band top and the gap of 2.26 eV are DD-RSH-CAM's by our DFT code for the crystal's own cell, whose atoms were relaxed likewise, but on a k-mesh and with its symmetry kept. That hardly changed the gap. DD-RSH-CAM's share of exact exchange falls from 100% at short range to 11% at long range, which is the inverse of the crystal's electronic permittivity, and is half way between at 0.4 Å.", "A carrier is widely spread in the hybrid. In so small a cell such a hole's exchange with itself and the size correction tend to make its level too deep, and it may really be shallow.", "At each structure's end our DFT code searched for a lower electronic state, with the net spin free. The atoms were held in that search, so it can miss a state that is lower only once they have moved. At a charge of +3 it found a state 1.98 eV lower, with a net moment of 0.0 μB, which isn't counted, since a carrier is in a band or a wide orbital there, which gains too much by exchange with itself in so small a cell. At a charge of −3 that search didn't finish.", "At a charge of +1 the defect was also relaxed from the structure and spin that it has in HSE06, which gave no clearly lower state that it holds tightly. At a charge of 0 the defect was also relaxed from the structure and spin that it has in HSE06, which gave no clearly lower state that it holds tightly.", "With r²SCAN, VASP also relaxed the states that are stable or nearly so in a larger supercell, of 96 atoms whose images lie 14.2 Å apart, and corrected them likewise. That changed their energies by −0.09 eV at 0, +0.02 eV at −1 and −0.09 eV at −2. One more state was run in that cell, but at a charge of +1, a carrier that was held in the first cell didn't stay localised there by our test, which can be too strict, so its energy is less sure. DD-RSH-CAM wasn't run in that cell, and its energies at those charges are given the same changes. A still larger cell might move a level by up to as much again, either way. Any other charge takes the change of the nearest one that was repeated.", "As the Fermi level rises through the gap, the defect's charge goes from 0 to −1. (0/−1) lies 0.22 eV above the valence-band top and 2.03 eV below the conduction-band bottom. No positive state was found to be stable in the gap (though the crossing (+1/0) lies only 0.26 eV inside the valence band).", "Counting from the valence-band top, the study from r²SCAN's energies, in HSE06's gap of 2.2 eV, has (0/−1) at 0.83 eV; (−1/−2) at 1.75 eV. That puts (0/−1) 1.32 eV and (−1/−2) 0.40 eV below HSE06's conduction-band bottom.", "At a charge of −1, with two unpaired electrons and 93% of the atoms' spin on one Ni, it has 4 As at 2.46 to 2.49 Å, where In had 4 As at 2.61 Å. At a charge of 0, with three unpaired electrons and 65% of the atoms' spin on one Ni, it has 4 As at 2.48 to 2.59 Å, where In had 4 As at 2.61 Å.", "In DD-RSH-CAM some of the charge is in a band at a charge of +2, so that state is left out.", "The defect's own relaxation in DD-RSH-CAM gained 0.22 eV at +3, 0.47 eV at +1, 0.32 eV at 0, 0.21 eV at −1, 0.13 eV at −2 and 0.01 eV at −3. At a charge of 0 a carrier has a wide orbital, which in so small a cell gains up to 0.20 eV too much by exchange with itself, so it may be bound that much less.", "The following capture's numbers are only for information, and aren't settled, since a carrier has a wide orbital, which so small a cell confines. At a charge of 0 the defect can capture an electron from the conduction-band bottom, which frees 2.03 eV. The atoms then move, by 1.8 amu^½ Å in mass-weighted distance, and give 0.16 eV to phonons, so the emission peaks at 1.88 eV. Of that relaxation, 0.03 eV is the correction for the cell's size, mostly for the ions' polarisation beyond it. The motion and its forces are only those within the cell. By the forces that set off that motion, the phonons' mean energy is 32 meV, and so the Huang–Rhys factor is 4.9. That makes the band 0.17 eV wide at half its height in the cold, and 0.22 eV at 300 K. The two states' parabolas cross 5.7 eV up, which is the classical barrier to capture without light. Any error in DD-RSH-CAM's gap passes into these energies.", "Where Ni has a partly filled d or f shell, its levels are less sure, since its starting structures and spins come from semilocal functionals, and a hybrid too can misplace such a shell.", "The search can miss holes that are trapped on separate anions, and the hybrid was given a further start for them only where its notes say so, on one choice of atoms. So a state with several holes may lie lower than any here, by some tenths of an eV or more, which would move or add levels on the valence band's side."]}, "run_times": ["HSE06 single point, with a search for lower states, in our DFT code, 2 runs (48 atoms): 190 to 1,813 s each on 8 vCPUs (AMD EPYC, Intel Xeon).", "HSE06 relaxation, with a search for lower states, in our DFT code, 9 runs (48 atoms): 118 to 2,219 s each on 8 vCPUs (AMD EPYC, Intel Xeon).", "HSE06 band edges of the host in our DFT code, 2 runs (8 atoms): 23 to 24 s each on 16 vCPUs (Intel Xeon).", "HSE06 relaxation of the host's own cell in our DFT code (8 atoms): 13 s on 8 vCPUs (AMD EPYC).", "DD-RSH-CAM single point, with a search for lower states, in our DFT code, 2 runs (48 atoms): 425 to 1,638 s each on 8 vCPUs (Intel Xeon).", "DD-RSH-CAM relaxation, with a search for lower states, in our DFT code, 12 runs (48 atoms): 200 to 3,864 s each on 8 vCPUs (AMD EPYC, Intel Xeon).", "DD-RSH-CAM band edges of the host in our DFT code, 2 runs (8 atoms): 14 to 15 s each on 16 vCPUs (AMD EPYC).", "DD-RSH-CAM relaxation of the host's own cell in our DFT code (8 atoms): 19 s on 8 vCPUs (AMD EPYC).", "HSE06 single point of a reference in our DFT code, 2 runs (1 atoms): 24 to 94 s each on 8 vCPUs (AMD EPYC).", "r²SCAN single point, with a search for lower states, in our DFT code, 4 runs (48 atoms): 41 to 352 s each on 8 vCPUs (AMD EPYC, Intel Xeon).", "r²SCAN single point of a reference in our DFT code, 2 runs (1 atoms): 4 to 11 s each on 8 vCPUs (AMD EPYC, Intel Xeon)."]}